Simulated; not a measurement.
{"formula": "AlSb", "crystal": "AlSb", "space_group": "F-43m", "property": "how much a point defect lowers the lattice thermal conductivity", "of": {"defect": "Fe between the atoms", "charge": 0, "unpaired_electrons": 2, "masses_amu": {"Fe": 55.8}, "1e20_per_cm3_as_percent_of_the_atoms": 0.3}, "series": ["Defects between the atoms in AlSb, at a charge of 0, as scatterers of heat", "Fe between the atoms in AlSb, at each charge, as a scatterer of heat", "Fe between the atoms in different crystals, at a charge of 0, as a scatterer of heat"], "method": {"programs": "VASP 6.6.1 for the forces, phono3py 4.13 for three-phonon scattering and the Boltzmann equation, FourPhonon 1.3 for four-phonon scattering, and our own scripts for the sum over the three lowest branches, isotope scattering (by Tamura's formula), relaxations, force constants and T-matrix", "steps": ["The defect's spin and starting structure were taken from a separate search of ours in VASP, among several structures. By that search's energies in r²SCAN+rVV10, set against HSE06's band edges, this is its stable charge for Fermi levels from 0.94 to 1.63 eV above the valence-band top, in a gap of 1.76 eV.", "It was relaxed in r²SCAN in supercells of 64 and 216 sites, and from r²SCAN's structure in HSE06 and in PBEsol in 64, each at that method's own lattice constants, with its spin held. Since one k-point can distort a defect in the small supercell, r²SCAN relaxed it there with 4 symmetric ones, and the force that one alone then leaves was taken out of the other two methods' relaxations. Its distances and stretching constants are given for the large supercell in r²SCAN, and for the small one in the other two. ", "In each of those, force constants were calculated for the guest and its first neighbours, and for any far-moved or spin-bearing atoms and their neighbours, by moves of ±0.02 Å, with symmetry used for equivalent atoms. HSE06 and PBEsol take the change from the small supercell to the large one from r²SCAN. Further out, to about 12 Å, the change in the force constants comes from the defect's strain and the pure crystal's third-order constants.", "Each phonon's rate of scattering is the T-matrix's, which holds to all orders for one defect in an endless crystal (after Mingo and others, 2010). It's averaged over the defect's orientations, multiplied by the concentration, and added to the phonon's other rates. A rate that is given for a frequency is a weighted mean over the phonons within about 12% of it, each scaled to it as the fourth power (or within about 20% and as the square, for the pure crystal's). So near a sharp resonance it can be far from the rate at that very frequency. Mass and bonds interfere, so their separate parts don't add up to the whole. A resonance here is a frequency at which one scattering channel's phase shift rises through an odd multiple of π/2, where that channel scatters as strongly as it can. It may be sharp or very broad, and is counted only if the shift goes on by at least 0.1π before it falls back. The shifts are found with the crystal's spectrum smoothed over about 0.2% of its highest frequency, so a resonance that needs a sharper feature of that spectrum, such as a flat band's edge, isn't counted. In 200 tests on coarser grids of frequencies and wavevectors, 96% gave the same result within 3%. In the others the lowest resonance moved by up to 60%, or was found on only one grid.", "The pure crystal was relaxed in each method, at 0 K and with no thermal expansion. HSE06's was relaxed in r²SCAN with the hybrid's change in the forces and stress added, as found in a supercell of 64 atoms.", "Its harmonic force constants come from moving each atom by ±0.02 Å, in r²SCAN in a supercell of 216 atoms. HSE06's and PBEsol's are those, plus the method's own difference from r²SCAN in 64 atoms. Each supercell has one k-point, away from Γ, and a cutoff of 420 eV. The dipoles' long-range part has VASP's Born charges in PBEsol, and the electronic permittivity in r²SCAN from our DFT code. It's multiplied by 1.05 in HSE06 and 0.91 in PBEsol, as fitted to their distant force constants.", "Its third- and fourth-order constants were fitted to the forces in small, randomly shaken supercells, in r²SCAN and in PBEsol. HSE06 has no fit of its own. It takes r²SCAN's, with the third order multiplied by 1.04, the ratio of the two methods' cubic forces in one shaken supercell.", "The conductivity is the lattice's alone, with three-phonon, four-phonon and natural isotope scattering, and is a mean over directions unless one is named. Relaxation times were summed over a mesh of 29,791 wavevectors, except in the three lowest branches, which our own script summed over 6,000 distinct ones that crowd towards Γ. There the three- and four-phonon rates are interpolated, with the three-phonon ones near Γ calculated on meshes two and four times as fine. For longer waves than were calculated, both are taken to fall as the square of the frequency. What the full solution of the Boltzmann equation adds to the relaxation times' result was taken from a mesh of 9,261 wavevectors, and the tunnelling between branches was added."], "known_error": "This method missed our pass mark against measurements at 300 K. For 11 impurities that give few free carriers, r²SCAN's added thermal resistivity is typically off by a factor of 1.6, either way, where the mark was 1.5. The worst three are off by 2.5 to 3, and the conductivity itself typically by 22%. Of 21 pairs of their samples that differ clearly, 15 are in the right order. A twelfth impurity gave no result. No interstitial is in that check. The change in the force constants is cut off beyond the nearest atoms, in every method alike. Against r²SCAN's own forces for a frozen sound wave, on ten dopants, that put the bonds' part of the scattering off by about 10% in the middle of the acoustic band, and by a typical factor of 1.5 (2.7 at worst) at the lowest frequencies tested, either way. Against published calculations of 12 defects, r²SCAN's added resistivity is within 40% for nine. For three shallow dopants it's about two to four times smaller than theirs, which we haven't explained."}, "results": {"r²SCAN": {"mean_conductivity_at_300_K_W_per_m_K": {"pure": 62.6, "1e17 per cm³": 62.5, "1e18 per cm³": 61.5, "1e19 per cm³": 54.9, "1e20 per cm³": 34.0, "1e21 per cm³": 13.3}, "defects_per_cm3_that_lower_it_by": {"a tenth": 7.6e+18, "half": 1.3e+20}, "with_1e20_defects_per_cm3": {"fall_at_300_K_percent": 46, "added_thermal_resistivity_at_300_K_m_K_per_kW": 13, "conductivity_at_300_K_with_part_of_the_scattering_W_per_m_K": {"the change of the bonds alone, as if the guest had no mass": 41.1}, "other_conductivities_W_per_m_K": {"at 200 K": {"pure": 104, "with_defects": 47.3}, "at 400 K": {"pure": 42.9, "with_defects": 26.4}, "at 600 K": {"pure": 25.1, "with_defects": 18.1}, "with boundaries that limit free paths to 20 nm, at 300 K": {"pure": 6.33, "with_defects": 5.15}, "with boundaries that limit free paths to 100 nm, at 300 K": {"pure": 17.9, "with_defects": 11.8}, "with boundaries that limit free paths to 1000 nm, at 300 K": {"pure": 42.6, "with_defects": 22.6}}, "below_which_half_of_the_heat_is_carried_by_relaxation_times_at_300_K": {"frequency_THz": {"pure": 1.9}, "free_path_nm": {"pure": 350}}, "mean_scattering_rates_of_phonons_at_300_K_per_ns": {"0.5 THz": {"by_the_defects": 0.034, "by_their_bonds_alone": 0.018, "in_the_pure_crystal": 1.5}, "1 THz": {"by_the_defects": 0.81, "by_their_bonds_alone": 0.4, "in_the_pure_crystal": 2.8}, "1.5 THz": {"by_the_defects": 11, "by_their_bonds_alone": 7.2, "in_the_pure_crystal": 8.6}, "2 THz": {"by_the_defects": 31, "by_their_bonds_alone": 28, "in_the_pure_crystal": 19}, "3 THz": {"by_the_defects": 58, "by_their_bonds_alone": 25, "in_the_pure_crystal": 14}}}, "lowest_resonance": {"frequency_THz": 2.9}, "the_guest's_neighbours": [{"to": "4 Al", "distance_Å": 2.64, "stretching_constant_eV_per_Å2": 1.0}, {"to": "6 Sb", "distance_Å": 3.11, "stretching_constant_eV_per_Å2": 0.5}], "principal_stiffnesses_against_moving_that_atom_alone_eV_per_Å2": {"Fe": [2.0, 2.0, 2.0]}}, "PBEsol": {"mean_conductivity_at_300_K_W_per_m_K": {"pure": 40.7, "1e17 per cm³": 40.6, "1e18 per cm³": 40.3, "1e19 per cm³": 37.2, "1e20 per cm³": 24.6, "1e21 per cm³": 10.2}, "defects_per_cm3_that_lower_it_by": {"a tenth": 1.2e+19, "half": 1.8e+20}, "with_1e20_defects_per_cm3": {"fall_at_300_K_percent": 39, "added_thermal_resistivity_at_300_K_m_K_per_kW": 16, "conductivity_at_300_K_with_part_of_the_scattering_W_per_m_K": {"the change of the bonds alone, as if the guest had no mass": 28.3}, "other_conductivities_W_per_m_K": {"at 200 K": {"pure": 68.7, "with_defects": 35.0}, "at 400 K": {"pure": 28.0, "with_defects": 18.9}, "at 600 K": {"pure": 16.6, "with_defects": 12.8}, "with boundaries that limit free paths to 20 nm, at 300 K": {"pure": 5.02, "with_defects": 4.1}, "with boundaries that limit free paths to 100 nm, at 300 K": {"pure": 12.2, "with_defects": 8.36}, "with boundaries that limit free paths to 1000 nm, at 300 K": {"pure": 25.9, "with_defects": 15.4}}, "below_which_half_of_the_heat_is_carried_by_relaxation_times_at_300_K": {"frequency_THz": {"pure": 1.3}, "free_path_nm": {"pure": 400}}, "mean_scattering_rates_of_phonons_at_300_K_per_ns": {"0.5 THz": {"by_the_defects": 0.077, "by_their_bonds_alone": 0.057, "in_the_pure_crystal": 1.7}, "1 THz": {"by_the_defects": 2.0, "by_their_bonds_alone": 1.5, "in_the_pure_crystal": 3.1}, "1.5 THz": {"by_the_defects": 33, "by_their_bonds_alone": 29, "in_the_pure_crystal": 17}, "2 THz": {"by_the_defects": 35, "by_their_bonds_alone": 32, "in_the_pure_crystal": 35}, "3 THz": {"by_the_defects": 61, "by_their_bonds_alone": 15, "in_the_pure_crystal": 35}}}, "lowest_resonance": {"frequency_THz": 2.9}, "the_guest's_neighbours": [{"to": "4 Al", "distance_Å": 2.64, "stretching_constant_eV_per_Å2": 1.1}, {"to": "6 Sb", "distance_Å": 3.08, "stretching_constant_eV_per_Å2": 0.3}], "principal_stiffnesses_against_moving_that_atom_alone_eV_per_Å2": {"Fe": [1.8, 1.8, 1.8]}}}, "structure": {"host": {"cell_in_Å": {"r²SCAN": {"a": 6.184}, "PBEsol": {"a": 6.169}}, "sites_in_r²SCAN": [["Al", "4a", 0.0, 0.0, 0.0], ["Sb", "4c", 0.25, 0.25, 0.25]], "starting_structure": "a measured one from the Crystallography Open Database"}, "the_guest's_place_in_r²SCAN_as_fractions_of_the_cell": [0.25, 0.25, 0.75], "nearby_atoms_in_r²SCAN_in_Å_from_the_guest_with_x_along_a_and_y_in_the_plane_of_a_and_b": [["Fe", 0.0, 0.0, 0.0], ["Al", -1.52, -1.52, 1.52], ["Al", 1.52, 1.52, 1.52], ["Al", -1.52, 1.52, -1.52], ["Al", 1.52, -1.52, -1.52], ["Sb", 0.0, 0.0, 3.11], ["Sb", -3.11, 0.0, 0.0], ["Sb", 0.0, 3.11, 0.0], ["Sb", 0.0, -3.11, 0.0], ["Sb", 3.11, 0.0, 0.0], ["Sb", 0.0, 0.0, -3.11]]}, "notes": {"on all the methods": ["These values are for this defect alone, spread at random, with no clusters or precipitates. The higher concentrations may be far more than the crystal can dissolve.", "Scattering by the defect's spin, or by its hopping between equivalent distortions, is left out.", "Spin–orbit coupling is left out.", "In r²SCAN, the added resistivity at 1e20 per cm³ changes by 0.73% without the finest mesh of wavevectors, by relaxation times.", "The pure crystal's own force constants and scattering rates were calculated once beforehand, in 218 core-hours, which the runs below leave out."], "on r²SCAN": ["Left free, it lost some of the symmetry of r²SCAN's structure in the small supercell, but gained under 1 meV by that. The single k-point lacks that symmetry too and is the likely cause, so it was relaxed again with the symmetry held, and that is the structure used."], "on HSE06": ["Left free, it lost some of the symmetry of r²SCAN's structure in the small supercell, but gained under 1 meV by that. The single k-point lacks that symmetry too and is the likely cause, so it was relaxed again with the symmetry held, and that is the structure used."], "on PBEsol": ["Left free, it lost some of the symmetry of r²SCAN's structure in the small supercell, but gained only 3 meV by that. The single k-point lacks that symmetry too and is the likely cause, so it was relaxed again with the symmetry held, and that is the structure used."]}, "run_times": ["r²SCAN relaxation in VASP, 5 runs (65 to 217 atoms): 1,516 to 7,489 s each on 32 vCPUs (AMD EPYC, Intel Xeon).", "r²SCAN relaxation in VASP (65 atoms): 242 s on 16 vCPUs (AMD EPYC).", "r²SCAN force constants in VASP (65 atoms): 1,682 s on 16 vCPUs (Intel Xeon).", "the change in the force constants, and the supercell's stability, 4 runs: 1 to 2 s each on 4 vCPUs (AMD EPYC, Intel Xeon).", "r²SCAN force constants in VASP, 3 runs (217 atoms): 3,361 to 8,560 s each on 32 vCPUs (AMD EPYC, Intel Xeon).", "the T-matrix, and the Boltzmann equation in phono3py, 3 runs: 320 to 432 s each on 16 vCPUs (AMD EPYC, Intel Xeon).", "the scattering's phase shifts, for any resonances, 3 runs: 69 to 77 s each on 16 vCPUs (Intel Xeon).", "HSE06 relaxation in VASP, 2 runs (65 atoms): 772 to 1,099 s each on 32 vCPUs (Intel Xeon).", "HSE06 single point, with the orbitals' phases, in VASP (65 atoms): 415 s on 32 vCPUs (Intel Xeon).", "HSE06 force constants in VASP, 2 runs (65 atoms): 1,264 to 2,606 s each on 32 vCPUs (AMD EPYC, Intel Xeon).", "PBEsol relaxation in VASP, 3 runs (65 atoms): 64 to 559 s each on 16 vCPUs (AMD EPYC, Intel Xeon).", "PBEsol force constants in VASP (65 atoms): 587 s on 16 vCPUs (Intel Xeon)."]}